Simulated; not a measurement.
{"formula": "Ta9Nb2", "space_group": "C2/m", "property": "relaxed structure and formation energy", "method": {"name": "r²SCAN", "program": "dft", "known_error": "On alloys and other crystals with few anions or none in our tests, it missed measured formation enthalpies by 0.05 eV per atom and volumes by 1.5% on average. Its competing phases and elements may have used one too. Put on one zero, their energies agreed within 0.13 meV per atom in nine of ten, but about one magnetic run in fifty ended in another state."}, "notes": ["A learned potential took the relaxation's first steps, and DFT finished it. No distortion of lower symmetry was looked for, except any that an order of spins or orbitals brings, so the crystal may be unstable against one.", "The values with spin–orbit coupling rest on a further run, with no atom moved. All the others leave it out.", "The hull is built from a list of measured and predicted phases of these elements, in the same method. Most of those were relaxed by a learned potential and then loosely by DFT, which in a few left the potential's cell as it was.", "In our tests the cohesive energies of 22 transition metals missed by 0.4 eV per atom on average, and a compound carries its elements' errors in proportion.", "The states at the Fermi level are averaged over about 0.1 eV.", "A label such as Ta1 counts that element's sites, in the structure's order.", "The formation energy is relative to bcc Ta and bcc Nb.", "Our list of phases has no other structure of this formula, so none was compared."], "structure": {"cell": {"a": 15.508, "b": 4.674, "c": 5.477, "beta": 90.05}, "sites": [["Ta", "2a", 0, 0, 0], ["Ta", "4i", 0.0914, 0, 0.4562], ["Ta", "4i", 0.1825, 0, 0.911], ["Ta", "4i", 0.2745, 0, 0.3683], ["Ta", "4i", 0.4556, 0, 0.2695], ["Nb", "4i", 0.3636, 0, 0.8187]], "relaxed_in": "r²SCAN", "before_relaxation": {"source": "a guess, made by putting other elements into another crystal's structure, and relaxing or resizing it with learned potentials", "space_group": "C2/m", "cell": {"a": 15.515, "b": 4.682, "c": 5.498, "beta": 90.28}, "sites": [["Ta", "2a", 0, 0, 0], ["Ta", "4i", 0.0914, 0, 0.4561], ["Ta", "4i", 0.1824, 0, 0.9103], ["Ta", "4i", 0.2747, 0, 0.368], ["Ta", "4i", 0.4556, 0, 0.2709], ["Nb", "4i", 0.3638, 0, 0.82]]}}, "values": {"formation_energy_eV_per_atom": 0.001, "energy_above_hull_meV_per_atom": 9, "cohesive_energy_eV_per_atom": 7.68, "band_gap_eV": 0.0, "states_at_fermi_level_per_eV_per_atom": 1.26, "unenhanced_sommerfeld_coefficient_mJ_per_K2_per_mol_of_atoms": 2.96, "density_g_per_cm3": 15.18, "volume_Å3_per_atom": 18.05, "magnetic_order": "none", "formation_energy_with_spin_orbit_eV_per_atom": 0.0, "band_gap_with_spin_orbit_eV": 0.0, "states_at_fermi_level_with_spin_orbit_per_eV_per_atom": 1.28, "dimensions_of_bonding": 3, "is_polar": false, "nearest_neighbours_Å": {"Ta–Nb": 2.83, "Ta–Ta": 2.85}, "neighbours": {"Ta1": "10 Ta (4 at 2.85, 4 at 2.87 and 2 at 3.30 Å) and 4 Nb at 3.30 Å", "Ta2": "12 Ta (6 at 2.86 to 2.88 and 6 at 3.27 to 3.31 Å) and 2 Nb at 2.87 Å", "Ta3": "3 Nb (1 at 2.85 and 2 at 2.86 Å) and 11 Ta (5 at 2.86 to 2.88 and 6 at 3.28 to 3.32 Å)", "Ta4": "4 Nb (1 at 2.83, 1 at 3.31 and 2 at 3.33 Å) and 10 Ta (7 at 2.85 to 2.88 and 3 at 3.27 to 3.30 Å)", "Ta5": "3 Nb (2 at 2.85 and 1 at 3.33 Å) and 11 Ta (6 at 2.85 to 2.88 and 5 at 3.26 to 3.32 Å)", "Nb": "14 Ta (8 at 2.83 to 2.87 and 6 at 3.30 to 3.33 Å)"}, "lowest_mixture_of_other_formulas": [{"formula": "Ta", "space_group": "P-42_1m", "share_of_atoms": 0.697, "formation_energy_eV_per_atom": -0.01, "lies_below_the_elements_reference": true, "structure_is_from": "the Materials Project"}, {"formula": "Ta2Nb3", "space_group": "C2/m", "share_of_atoms": 0.303, "formation_energy_eV_per_atom": -0.005, "structure_is_by_analogy": true}], "energy_above_that_mixture_meV_per_atom": 9}, "notes_on_the_results": {"notes": ["The relaxed crystal is itself among the listed phases, one built by analogy with a form of Ta₈Nb₂Os.", "No lower state came from starting with parallel or opposed spins."]}, "run_times": {"relaxation_and_ground_state": ["The learned potential PET-MAD, first guess at the structure, which DFT may not use (11 atoms): 11 s on 4 vCPUs (AMD EPYC).", "r²SCAN single point, 2 runs (11 atoms): 13 s (192 k-points, light settings) and 15 s (60 k-points, spin-polarised) on 4 vCPUs (AMD EPYC).", "r²SCAN single point, 21 runs (11 atoms): from 7 s to 17 s (both of those: 192 k-points, spin-polarised, light settings) on 16 vCPUs (AMD EPYC), summing to 4.2 min.", "r²SCAN relaxation, 2 runs (11 atoms): 16 s (192 k-points, 5 steps) and 18 s (480 k-points, 4 steps) on 16 vCPUs (AMD EPYC).", "r²SCAN single point with band energies (11 atoms, 216 k-points, bands at 316 k-points): 18 s on 16 vCPUs (AMD EPYC).", "r²SCAN single point with density of states (11 atoms, 100 k-points, 800-point k-mesh for the density of states): 19 s on 16 vCPUs (Intel Xeon).", "r²SCAN+SOC single point with density of states (11 atoms, 100 k-points, 800-point k-mesh for the density of states): 64 s on 16 vCPUs (Intel Xeon).", "Together these used 1.8 vCPU-hours."]}}